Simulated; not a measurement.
{"formula": "RbCaBr2Cl", "space_group": "P4/mbm", "property": "spin–orbit splittings at the band edges", "method": {"name": "r²SCAN with spin–orbit coupling", "program": "dft", "known_error": "In our tests on 11 semiconductors with no atom heavier than tellurium, r²SCAN's split-off energies were typically 5% under the measured ones (in Carrier and Wei, arXiv:cond-mat/0403409), while its gaps are usually too narrow, and its spin splittings have had only one test against measurement (Sakano et al., arXiv:1205.3005)."}, "notes": ["The bands, and so the gap, were made self-consistent with spin–orbit coupling, with no atom moved.", "The crystal has an inversion, which with time reversal keeps every level twofold, so no band's spins are split.", "The remaining notes are on the crystal's structure and ground state.", "The gap of a halide in r²SCAN+rVV10 is typically 25 to 35% too narrow, by our tests."], "values": {"r²SCAN_gap_without_the_coupling_eV": 5.42, "r²SCAN_gap_with_the_coupling_eV": 5.3, "valence_top_at": "Γ", "conduction_bottom_at": "Γ", "valence_spin_splitting_meV": 0, "valence_spin_splitting_coefficient_α_eV_Å": 0, "conduction_spin_splitting_meV": 0, "conduction_spin_splitting_coefficient_α_eV_Å": 0}, "structure": {"cell": {"a": 7.864, "c": 5.389}, "sites": [["Rb", "2c", 0, 0.5, 0.5], ["Ca", "2a", 0, 0, 0], ["Br", "4g", 0.1956, 0.6956, 0], ["Cl", "2b", 0, 0, 0.5]], "relaxed_in": "r²SCAN+rVV10", "starting_structure": "a calculated one, made by putting other elements into a structure from the Materials Project or the Crystallography Open Database and relaxing it with the learned potential PET-OMat"}, "ground_state": {"method": "r²SCAN+rVV10", "program": "dft", "energy_above_hull_meV_per_atom": 23, "magnetic_order": "none"}, "notes_on_the_results": {"notes": ["Without the coupling, neither edge is a threefold level that lies clear of the other bands, so no split-off energy is given."]}, "run_times": {"this_property": ["r²SCAN single point, 2 runs (10 atoms): 7 s (24 k-points) and 11 s (175 k-points) on 4 vCPUs (Intel Xeon).", "r²SCAN single point with band energies, 2 runs (10 atoms, 24 k-points): 14 s (bands at 13 k-points) and 16 s (bands at 39 k-points) on 4 vCPUs (Intel Xeon).", "r²SCAN+SOC single point with band energies (10 atoms, 24 k-points, with a search for the band edges over many further k-points): 18 s on 16 vCPUs (Intel Xeon).", "Together these used 8.0 vCPU-minutes."]}}